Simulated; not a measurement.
{"material": "amorphous SiO₂/largely crystalline HfO₂ with an oxide layer of 50% Mg and 50% Zr", "family": "dipole layers between amorphous silica and largely crystalline hafnia", "design": {"dopant": "Zr", "codopant": "Mg", "share": 50}, "added_cations_1e14_per_cm2": {"Mg": 3.63, "Zr": 3.63}, "method": "Learned potentials made this structure. NEP89 quenched the two films, and PET-MAD relaxed them, and then, with every mass set to 25 u, melted the middle of the stack at 5000 K, held it at 3200 K for 4.5 ps, cooled it to 1400 K in 9 ps and then to 100 K, and relaxed it. r²SCAN at 500 eV (PAW, Γ point, dipole correction) then relaxed it for up to 12 steps, towards 0.12 eV/Å. Atoms tagged 0 stayed where the potentials put them, and those tagged 2 moved as one body. The undoped stacks' and crystalline oxides' values were calculated beforehand in the DFT code, with the same PAW files. A threshold shift is the vacuum step of a blank, which is the same stack with a layer of HfO₂, less this stack's.", "check_against_measurements": "This method missed its check: for six elements, differences between mean shifts were 0.32 V off, where 0.25 was allowed and predicting no change gives 0.44. That supports a large change's direction, and not its size. The other quantities are unchecked. No measured shift was compared for Zr.", "limits": "There is no silicon channel, gate metal or fixed charge, and the layer was put at the interface by hand. The potentials have no explicit long-range electrostatics. PET-MAD's energies favour large dipoles more than r²SCAN's do, so it probably exaggerates differences between layers. The slab's free faces can set its gap. The melt's height is fixed by an assumed volume for each oxide, which the added thickness mostly repeats.", "note": "This is one small glass. Its step scatters from glass to glass by 0.6 to 1.2 V, depending on the layer, so only the mean of many is a prediction. A state's shares are as the DFT code divides it among the atoms, and another division would give other shares.", "zero_of_the_shifts": "The blank only adds HfO₂ to HfO₂, which should shift nothing, yet its vacuum step lies 0.26 ± 0.05 V from that of the stack with no layer, for an unknown cause. So the zero of these shifts is unsure by about that much, and those from the blank were mostly more negative than the measured ones. This layer's mean shift is negative from the blank and positive from the stack with no layer, so the calculation doesn't show which way it moves a threshold.", "threshold_shift_of_all_cells_V": {"mean": -0.186, "standard_error": 0.068, "cells": 127, "mean_from_the_stack_with_no_layer": 0.075}, "r2SCAN": {"vacuum_step_hafnia_less_silica_eV": -1.478, "slab_gap_eV": 4.159, "highest_filled_state_shares": {"O": 0.95, "Si": 0.04, "Hf": 0.0, "Zr": 0.0, "Mg": 0.01}, "lowest_empty_state_shares": {"O": 0.36, "Si": 0.0, "Hf": 0.48, "Zr": 0.16, "Mg": 0.0}, "threshold_shift_V": 0.188, "largest_force_left_eV_per_angstrom": 0.105, "dopants": {"Mg": {"effective_coordination_number": 4.37, "oxygen_bond_angstrom": 2.041, "share_of_its_oxygens_on_Si": 0.5, "share_of_its_oxygens_on_Hf": 0.56}, "Zr": {"effective_coordination_number": 5.21, "oxygen_bond_angstrom": 2.082, "share_of_its_oxygens_on_Si": 0.25, "share_of_its_oxygens_on_Hf": 0.75}}, "Si_O_Si_bridges": 43, "oxygens_on_one_Si": 10, "O_O_bonds": 0}, "structure_from_the_learned_potentials": {"cell_angstrom": [10.5, 10.5, 29.0], "elements": "O Si O Si O O O Si Si Si Si O O O O O O O Si O O O O O O O O Si Si O O O Si Si Si Si O O O O O Si O Si Si O O Si O O O Si Si Si O O Si O O O O O O O O O O Si Si O O Si O O O Hf Hf O O O O Hf Hf O O Hf O O O Hf Hf O Hf O O O O O O Hf Hf Hf O Hf Hf O O O O O O O O O Hf Hf Hf O O O O Hf Hf O O O Hf O O Hf O Hf Hf O Hf O O O O Hf O O O O O O O Zr Mg Zr Zr O Zr O O O O O O Mg O O Mg Mg", "tags": "00011100100010000111001100100010110000110000111000011111110011111011111012211122112222122111112111222211121111111112222122222211112121212212222211111111111111111111", "positions_angstrom": [[5.39, 8.342, 5.987], [2.246, 3.444, 6.071], [2.34, 6.485, 8.055], [0.9, 9.113, 11.143], [9.05, 5.338, 10.805], [6.529, 9.232, 12.574], [1.194, 2.421, 5.353], [0.856, 8.887, 6.569], [7.653, 4.667, 10.28], [4.861, 2.137, 6.685], [2.404, 6.354, 6.426], [0.125, 1.775, 7.678], [10.053, 9.218, 10.238], [1.341, 10.381, 6.132], [5.27, 7.155, 8.303], [6.27, 3.005, 6.697], [5.158, 4.375, 8.546], [3.327, 3.841, 10.263], [1.097, 1.622, 11.41], [4.629, 7.475, 12.889], [3.773, 2.955, 5.778], [7.704, 4.504, 8.581], [8.918, 10.053, 13.184], [3.372, 4.801, 12.891], [3.962, 6.274, 6.057], [1.108, 8.76, 8.167], [2.076, 8.248, 10.417], [6.443, 4.4, 7.55], [5.823, 9.786, 6.601], [7.312, 9.922, 6.012], [7.915, 0.02, 10.711], [1.628, 7.661, 5.831], [4.683, 7.331, 14.552], [6.506, 2.618, 11.771], [0.986, 2.712, 8.658], [5.941, 8.342, 9.158], [6.418, 5.698, 6.558], [5.719, 9.681, 8.229], [0.503, 8.497, 12.577], [3.951, 9.964, 12.559], [4.353, 1.982, 8.237], [0.433, 1.247, 6.175], [5.031, 0.62, 6.127], [8.786, 10.09, 6.564], [10.332, 9.468, 13.697], [5.099, 8.537, 10.518], [1.494, 0.058, 11.585], [1.553, 7.498, 9.068], [9.752, 8.802, 6.302], [9.444, 0.815, 5.713], [1.853, 4.984, 5.736], [2.62, 4.023, 11.715], [0.063, 5.132, 10.334], [5.019, 8.858, 12.097], [10.318, 2.118, 12.158], [2.348, 2.418, 12.273], [7.625, 10.371, 12.291], [5.352, 2.367, 10.638], [0.121, 3.906, 9.306], [8.699, 10.322, 8.18], [7.567, 8.271, 9.424], [6.392, 5.366, 10.964], [5.658, 6.054, 14.614], [0.39, 6.544, 9.63], [1.498, 1.815, 9.867], [2.088, 3.343, 7.67], [1.179, 4.764, 11.486], [8.589, 9.551, 9.599], [4.549, 3.129, 9.42], [7.758, 3.146, 10.924], [6.97, 1.31, 12.718], [5.295, 6.881, 6.701], [7.936, 8.724, 16.905], [7.759, 0.496, 23.643], [7.431, 9.246, 21.829], [4.95, 5.414, 19.44], [7.527, 0.354, 18.164], [8.657, 5.982, 16.148], [10.2, 0.501, 23.592], [4.902, 9.252, 21.633], [3.433, 6.775, 19.035], [3.292, 3.109, 16.784], [1.069, 3.996, 22.118], [2.508, 3.995, 23.644], [4.95, 7.501, 23.591], [8.905, 5.746, 23.218], [2.684, 5.008, 16.567], [7.759, 3.996, 23.647], [2.182, 2.246, 21.83], [0.172, 2.372, 19.256], [4.672, 10.216, 16.445], [5.07, 3.548, 15.891], [9.586, 4.094, 16.119], [3.751, 0.317, 19.878], [2.509, 0.495, 23.644], [0.969, 4.096, 20.05], [0.743, 6.73, 17.495], [0.747, 0.501, 19.985], [7.431, 2.248, 21.831], [3.654, 5.746, 23.219], [3.654, 9.245, 23.218], [6.319, 3.998, 22.119], [1.516, 2.063, 17.765], [0.057, 5.796, 19.335], [10.307, 9.31, 19.495], [2.181, 9.246, 21.83], [3.837, 3.808, 18.751], [0.143, 9.573, 17.483], [4.307, 1.474, 17.572], [8.953, 6.887, 18.811], [6.443, 1.028, 19.682], [5.847, 7.488, 20.016], [6.039, 3.869, 20.046], [2.706, 10.304, 15.66], [4.726, 2.045, 19.529], [1.068, 0.496, 22.119], [8.905, 2.247, 23.22], [10.2, 4.002, 23.588], [10.154, 2.253, 21.634], [9.971, 4.183, 18.104], [7.76, 7.496, 23.644], [1.069, 7.496, 22.116], [8.904, 9.246, 23.219], [2.509, 7.495, 23.642], [10.153, 9.255, 21.632], [10.153, 5.755, 21.633], [4.232, 8.968, 19.495], [2.27, 2.325, 15.118], [9.117, 1.495, 18.427], [9.587, 7.676, 16.573], [2.181, 5.745, 21.83], [2.683, 6.971, 17.18], [6.319, 7.496, 22.118], [6.08, 6.006, 17.836], [6.318, 0.496, 22.118], [5.757, 9.4, 18.212], [7.432, 5.745, 21.832], [10.2, 7.501, 23.589], [0.842, 7.607, 19.99], [3.654, 2.245, 23.22], [4.904, 2.252, 21.636], [4.949, 4.0, 23.591], [4.95, 0.498, 23.59], [4.903, 5.755, 21.634], [0.773, 0.244, 14.145], [0.404, 4.484, 14.698], [8.339, 9.391, 19.348], [2.969, 0.675, 13.83], [5.393, 5.36, 12.67], [7.138, 7.683, 18.434], [0.896, 0.704, 16.352], [5.186, 8.639, 15.325], [6.279, 2.336, 14.925], [6.65, 0.821, 16.385], [4.72, 0.986, 14.701], [5.976, 3.454, 13.067], [10.06, 2.061, 15.715], [10.196, 8.497, 14.949], [7.724, 3.584, 15.592], [2.254, 5.232, 14.557], [3.158, 7.028, 15.118], [3.352, 8.895, 17.636], [6.62, 5.211, 16.054], [0.415, 2.604, 13.97]]}, "structure_after_r2SCAN": {"cell_angstrom": [10.5, 10.5, 29.0], "elements": "O Si O Si O O O Si Si Si Si O O O O O O O Si O O O O O O O O Si Si O O O Si Si Si Si O O O O O Si O Si Si O O Si O O O Si Si Si O O Si O O O O O O O O O O Si Si O O Si O O O Hf Hf O O O O Hf Hf O O Hf O O O Hf Hf O Hf O O O O O O Hf Hf Hf O Hf Hf O O O O O O O O O Hf Hf Hf O O O O Hf Hf O O O Hf O O Hf O Hf Hf O Hf O O O O Hf O O O O O O O Zr Mg Zr Zr O Zr O O O O O O Mg O O Mg Mg", "tags": "00011100100010000111001100100010110000110000111000011111110011111011111012211122112222122111112111222211121111111112222122222211112121212212222211111111111111111111", "positions_angstrom": [[5.39, 8.342, 5.987], [2.246, 3.444, 6.071], [2.34, 6.485, 8.055], [0.91, 9.102, 11.1], [9.054, 5.318, 10.811], [6.494, 9.204, 12.567], [1.194, 2.421, 5.353], [0.856, 8.887, 6.569], [7.665, 4.649, 10.271], [4.861, 2.137, 6.685], [2.404, 6.354, 6.426], [0.125, 1.775, 7.678], [10.058, 9.212, 10.206], [1.341, 10.381, 6.132], [5.27, 7.155, 8.303], [6.27, 3.005, 6.697], [5.158, 4.375, 8.546], [3.331, 3.814, 10.258], [1.089, 1.594, 11.377], [4.634, 7.386, 12.836], [3.773, 2.955, 5.778], [7.704, 4.504, 8.581], [8.902, 9.942, 13.144], [3.383, 4.734, 12.875], [3.962, 6.274, 6.057], [1.108, 8.76, 8.167], [2.106, 8.259, 10.389], [6.443, 4.4, 7.55], [5.823, 9.786, 6.601], [7.312, 9.922, 6.012], [7.895, -0.019, 10.693], [1.628, 7.661, 5.831], [4.669, 7.218, 14.495], [6.52, 2.58, 11.74], [0.986, 2.712, 8.658], [5.941, 8.342, 9.158], [6.418, 5.698, 6.558], [5.719, 9.681, 8.229], [0.512, 8.424, 12.499], [3.894, 9.858, 12.508], [4.353, 1.982, 8.237], [0.433, 1.247, 6.175], [5.031, 0.62, 6.127], [8.786, 10.09, 6.564], [10.314, 9.341, 13.639], [5.094, 8.508, 10.501], [1.496, 0.038, 11.567], [1.553, 7.498, 9.068], [9.752, 8.802, 6.302], [9.444, 0.815, 5.713], [1.853, 4.984, 5.736], [2.616, 3.978, 11.703], [0.069, 5.124, 10.345], [4.999, 8.79, 12.078], [10.299, 2.058, 12.12], [2.323, 2.384, 12.254], [7.612, 10.31, 12.267], [5.366, 2.333, 10.609], [0.121, 3.906, 9.306], [8.699, 10.322, 8.18], [7.57, 8.251, 9.403], [6.4, 5.339, 10.949], [5.612, 5.924, 14.563], [0.403, 6.54, 9.656], [1.511, 1.799, 9.846], [2.088, 3.343, 7.67], [1.184, 4.736, 11.487], [8.589, 9.531, 9.581], [4.556, 3.12, 9.413], [7.77, 3.121, 10.9], [6.994, 1.266, 12.688], [5.295, 6.881, 6.701], [7.968, 8.578, 16.805], [7.796, 0.303, 23.521], [7.468, 9.053, 21.708], [4.978, 5.225, 19.332], [7.558, 0.139, 18.047], [8.624, 5.833, 16.073], [10.236, 0.308, 23.47], [4.939, 9.06, 21.511], [3.468, 6.61, 18.949], [3.305, 2.963, 16.72], [1.105, 3.803, 21.996], [2.545, 3.802, 23.523], [4.986, 7.308, 23.47], [8.941, 5.553, 23.096], [2.777, 4.881, 16.497], [7.796, 3.803, 23.525], [2.218, 2.053, 21.708], [0.173, 2.186, 19.173], [4.664, 10.072, 16.367], [5.093, 3.378, 15.842], [9.564, 3.962, 16.044], [3.783, 0.124, 19.776], [2.546, 0.302, 23.522], [0.991, 3.911, 19.931], [0.752, 6.51, 17.374], [0.765, 0.31, 19.875], [7.468, 2.054, 21.709], [3.69, 5.552, 23.097], [3.691, 9.052, 23.096], [6.355, 3.805, 21.998], [1.539, 1.891, 17.701], [0.054, 5.606, 19.223], [10.32, 9.125, 19.39], [2.218, 9.053, 21.708], [3.848, 3.622, 18.687], [0.158, 9.372, 17.378], [4.312, 1.315, 17.478], [8.962, 6.701, 18.696], [6.473, 0.827, 19.562], [5.898, 7.292, 19.9], [6.09, 3.691, 19.921], [2.696, 10.169, 15.599], [4.753, 1.848, 19.421], [1.104, 0.303, 21.997], [8.942, 2.054, 23.098], [10.236, 3.808, 23.467], [10.19, 2.06, 21.512], [9.933, 3.993, 18.029], [7.796, 7.303, 23.522], [1.105, 7.303, 21.994], [8.941, 9.053, 23.097], [2.545, 7.302, 23.52], [10.189, 9.062, 21.511], [10.189, 5.562, 21.511], [4.274, 8.777, 19.395], [2.257, 2.192, 15.062], [9.148, 1.28, 18.308], [9.608, 7.509, 16.476], [2.218, 5.552, 21.708], [2.691, 6.832, 17.113], [6.355, 7.303, 21.996], [6.071, 5.822, 17.714], [6.354, 0.303, 21.996], [5.777, 9.211, 18.098], [7.468, 5.552, 21.71], [10.236, 7.308, 23.467], [0.862, 7.422, 19.865], [3.69, 2.052, 23.098], [4.94, 2.059, 21.514], [4.986, 3.807, 23.469], [4.986, 0.305, 23.468], [4.939, 5.562, 21.513], [0.746, 0.107, 14.11], [0.433, 4.378, 14.679], [8.357, 9.189, 19.246], [2.932, 0.566, 13.787], [5.388, 5.285, 12.63], [7.152, 7.489, 18.292], [0.883, 0.558, 16.297], [5.211, 8.514, 15.251], [6.286, 2.168, 14.847], [6.651, 0.663, 16.297], [4.703, 0.851, 14.619], [5.965, 3.391, 13.028], [10.068, 1.931, 15.656], [10.179, 8.303, 14.835], [7.735, 3.422, 15.468], [2.273, 5.132, 14.521], [3.141, 6.944, 15.053], [3.358, 8.747, 17.557], [6.591, 5.019, 15.948], [0.426, 2.516, 13.931]]}, "run_times": ["melt and quench of 2 cells with the learned potential PET-MAD, 64 runs (164 atoms): 2,145 to 4,724 s each on 4 vCPUs (AMD EPYC, Intel Xeon).", "r²SCAN relaxation, 127 runs (164 atoms): 98 to 1,416 s each on 16 vCPUs (AMD EPYC, Intel Xeon).", "HSE06 single point, 4 runs (164 atoms): 370 to 740 s each on 16 vCPUs (AMD EPYC, Intel Xeon)."]}